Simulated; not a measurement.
{"formula": "GdBi2AuO6", "space_group": "P2/m", "property": "lattice thermal conductivity", "of": {"temperature_K": 600}, "method": {"name": "the phonons' Boltzmann equation with three-phonon, four-phonon and isotope scattering but none by spins, and wave-like tunnelling between branches, on forces from r²SCAN", "program": "The DFT code, phono3py 4.13 and FourPhonon 1.3, with our own scripts for the force constants", "known_error": "In our test of r²SCAN near 300 K on 7 crystals with such strongly damped phonons, it was typically a factor of 1.4 from the measured value, and mostly too low. None of those was a metal or a magnet, or held hydrogen."}, "notes": ["The crystal is taken as perfectly ordered, and any mixing of its elements on one kind of site, as in a solid solution, would usually lower the conductivity, and greatly if their masses differ widely.", "The conductivity is a mean over directions, for the perfect lattice as it is at 0 K, whether or not that survives to this temperature.", "The force constants were fitted to the forces in 70 randomly displaced supercells, with Born charges found by perturbation theory with PBEsol, on the crystal as relaxed in that.", "The forces are those of the antiferromagnetic state that was calculated, at 0 K. Heat that the spins carry is left out, and so is their scattering of phonons. That scattering would lower the lattice's part, above all where the spins are disordered. In our test at 300 K, MnF₂, MnO and MnTe, and NiO and Fe₂O₃ with a U, came out at 0.7 to 1.4 times their measured conductivities, but Cr₂O₃ at 3.4 times.", "The strongest bonds set the cubic forces' share, which says little of a loosely held atom.", "The carriers' medians are weighted by the heat that each mode carries, and that of the free path needn't be the product of the other two. These medians follow whichever modes still carry the heat, so more scattering can raise them.", "Branches are counted from the lowest at each wavevector.", "The phonons' mesh has 819 wavevectors, and a listed mode's share of the heat is that of all its equivalent wavevectors together. The modes nearest Γ also stand for the longer waves that the mesh misses, so their shares, and those of the lowest frequencies, depend on the mesh.", "Tunnelling between branches is in the conductivity, and is left out of the shares of the heat and of the medians.", "The heat capacity and the diffusivity too are the vibrations' alone.", "Wavevectors q are in the reciprocal axes of the conventional cell.", "The vibrations are calculated without spin–orbit coupling, which can shift them with such heavy atoms.", "The remaining notes are on the crystal's structure and ground state.", "The gap in r²SCAN is typically 20 to 30% too narrow, by our tests.", "r²SCAN can choose the wrong magnetic order, or give one to a crystal that really has none."], "caution": "Some of these results are doubtful; see the notes after them.", "values": {"conductivity_W_per_m_K": 2.8, "conductivity_by_axis_W_per_m_K": {"a": 2.5, "b": 3.0, "c": 3.0}, "principal_conductivities_W_per_m_K": [2.2, 3.0, 3.1], "isotopically_pure_conductivity_W_per_m_K": 2.8, "conductivity_in_100_nm_grains_W_per_m_K": 2.2, "conductivity_by_axis_within_one_100_nm_grain_W_per_m_K": {"a": 2.0, "b": 2.5, "c": 2.3}, "frequency_below_which_heat_is_carried_in_100_nm_grains_cm-1": {"50%": 53, "90%": 290}, "percent_of_heat_by_the_lowest_three_branches_in_100_nm_grains": 68, "lattice_thermal_diffusivity_mm2_per_s": 1.1, "isochoric_heat_capacity_MJ_per_m3_K": 2.61, "heat_carriers": {"median_free_path_nm": 16, "median_speed_km_per_s": 2.1, "median_lifetime_ps": 6.9, "percent_of_heat_capacity_that_carries_half_the_heat": 1.1}, "frequency_below_which_heat_is_carried_cm-1": {"50%": 44, "90%": 218}, "percent_of_heat_by_frequency_cm-1": {"0 to 50": 57, "50 to 100": 26, "100 to 150": 5, "150 to 200": 1, "200 to 250": 1, "250 to 300": 2, "300 to 350": 2, "350 to 400": 1, "over 400": 5}, "percent_of_heat_by_branch": {"1": 24, "2": 29, "3": 22, "4": 3, "5": 2, "6": 2, "7 to 30": 18}, "modes_that_carry_the_most_heat": [{"branch": 3, "at": "q = (0, 0, 1/7)", "equivalent_wavevectors": 2, "frequency_cm-1": 30, "speed_km_per_s": 4.4, "lifetime_ps": 31, "percent_of_heat": 3.4}, {"branch": 3, "at": "q = (0, 1/9, 0)", "equivalent_wavevectors": 2, "frequency_cm-1": 33, "speed_km_per_s": 4.9, "lifetime_ps": 24, "percent_of_heat": 3.0}, {"branch": 2, "at": "q = (0, 1/9, 1/7)", "equivalent_wavevectors": 4, "frequency_cm-1": 26, "speed_km_per_s": 2.8, "lifetime_ps": 32, "percent_of_heat": 2.4}, {"branch": 1, "at": "q = (1/13, 0, 0)", "equivalent_wavevectors": 2, "frequency_cm-1": 11, "speed_km_per_s": 2.2, "lifetime_ps": 76, "percent_of_heat": 1.9}, {"branch": 3, "at": "q = (0, 1/9, 1/7)", "equivalent_wavevectors": 4, "frequency_cm-1": 39, "speed_km_per_s": 4.0, "lifetime_ps": 13, "percent_of_heat": 1.9}, {"branch": 2, "at": "q = (1/13, 1/9, −1/7)", "equivalent_wavevectors": 4, "frequency_cm-1": 30, "speed_km_per_s": 2.7, "lifetime_ps": 24, "percent_of_heat": 1.6}, {"branch": 1, "at": "q = (0, 0, 1/7)", "equivalent_wavevectors": 2, "frequency_cm-1": 10, "speed_km_per_s": 1.7, "lifetime_ps": 86, "percent_of_heat": 1.5}, {"branch": 2, "at": "q = (1/13, 1/9, 0)", "equivalent_wavevectors": 4, "frequency_cm-1": 21, "speed_km_per_s": 2.2, "lifetime_ps": 32, "percent_of_heat": 1.4}], "heat_capacity_weighted_anharmonic_linewidth_percent_of_frequency": 7.2, "cubic_forces_at_classical_thermal_displacements_percent_of_harmonic": 22, "four_phonon_percent_of_heat_carrying_phonons_scattering": 12, "tunnelling_percent_of_conductivity": 17}, "structure": {"cell": {"a": 3.929, "b": 5.606, "c": 6.921, "beta": 98.76}, "sites": [["Gd", "1a", 0, 0, 0], ["Bi", "2n", 0.4028, 0.5, 0.7413], ["Au", "1c", 0, 0, 0.5], ["O", "2j", 0.5, 0.2613, 0], ["O", "4o", 0.0638, 0.2399, 0.2942]], "relaxed_in": "r²SCAN", "starting_structure": "a calculated one, made by putting other elements into a structure from the Materials Project or the Crystallography Open Database and relaxing it with the learned potential PET-OMat"}, "ground_state": {"method": "r²SCAN", "program": "dft", "energy_above_hull_meV_per_atom": 0, "magnetic_order": "antiferromagnetic"}, "notes_on_the_results": {"notes": ["The direction of the lowest principal value lies 26° from the normal to b and c.", "The conductivity would be 11% higher without four-phonon scattering, and unchanged in the relaxation-time approximation.", "Our own correction for the longest sound waves, which phono3py's mesh samples poorly, gives 10% of the conductivity.", "The grains' walls are taken to scatter every phonon. The conductivity in grains includes 0.48 W/(m K) of tunnelling, which was calculated again with the walls' scattering added to the modes' widths. The values by axis within one grain include tunnelling.", "Tunnelling isn't calculated again for the mean values without four-phonon scattering and with one isotope of each element, but is held at 0.48 W/(m K).", "By the fitted force constants, the lowest optical mode at Γ is 76 cm⁻¹, moving the atoms mostly along a, with 98% of its kinetic energy on Bi; and the lowest mode of the waves that double the cell, at q = (0, 0, 1/2), is 26 cm⁻¹, moving the atoms mostly along a, with 63% of its kinetic energy on Bi, 26% on Gd and 11% on O. Under 40 cm⁻¹ the fit can be off by tens of cm⁻¹, and can hide a weak instability. A mode can be low because its atoms are heavy, so these shares needn't show which atom is held most loosely.", "At 600 K its phonons are strongly damped. Heat then also shifts their frequencies, which is left out, and can change the value by a third or more.", "A separate calculation of its harmonic spectrum, by frozen waves, found no imaginary mode at its own wavevectors."]}, "run_times": {"this_property": ["Drawing of randomly displaced supercells: 3 s on 4 vCPUs (AMD EPYC).", "r²SCAN single point, 74 runs (spin-polarised): from 29 s (60 atoms, 9 k-points) to 3.8 min (100 atoms, 12 k-points) on 16 vCPUs, summing to 1.8 h.", "PBEsol single point (20 atoms, 36 k-points, spin-polarised): 16 s on 4 vCPUs (Intel Xeon).", "PBEsol single point (20 atoms, 144 k-points, spin-polarised): 21 s on 16 vCPUs (Intel Xeon).", "PBEsol relaxation (20 atoms, 36 k-points, spin-polarised, 7 steps): 12 s on 16 vCPUs (Intel Xeon).", "PBEsol single point with band energies, 2 runs (20 atoms, 144 k-points, spin-polarised): 21 s (bands at 20 k-points) and 38 s (bands at 79 k-points) on 16 vCPUs (Intel Xeon).", "PBEsol DFPT permittivity and Born charges with their ground state (20 atoms, 84 k-points, further k-points of its own for the field's response, spin-polarised): 81 s on 16 vCPUs (Intel Xeon).", "phono3py and FourPhonon, phonon Boltzmann transport with three-phonon scattering and randomly sampled four-phonon processes, after a fit of force constants to given forces (10 atoms, 819 three-phonon q-points): 4.9 min on 16 vCPUs (AMD EPYC).", "Together these used 30 vCPU-hours."]}}